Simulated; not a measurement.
{"step": "Ir(CO)2* → Ir(CO)* + CO*", "covered_by": "Si*, 24 in the cell, or 15.3 a nm²", "face": "IrSi(011)", "about": "Part of a network of reactions for the thermal atomic layer deposition of IrSi on itself. The slab was cut from the crystal at rev-vdW-DF2's lattice (a = 5.556, b = 3.295, c = 6.265 Å), and is 7.4 Å thick, with its lowest 50% of atoms held and Si outermost. In rev-vdW-DF2 it had the lowest surface energy, by only 1 to 3%, of 38 endings of 9 low-index faces that aren't polar, each in its smallest cell, at chemical potentials midway between those of the film's equilibria with its two neighbouring solids. In rev-vdW-DF2's tests of this slab with Cl, CO and an adatom, a finer k-mesh than the energies' moved an energy of adsorption by up to 0.03 eV (1.6%), and more held layers by 0.07 eV (4.1%), where the percentages are of those energies' mean size.", "method": "Plane-wave PAW DFT in our DFT code. rev-vdW-DF2 made the structures and vibrations, from starts that learned potentials proposed, and r²SCAN+rVV10, optB88-vdW and RPBE are single points on those structures. optB88-vdW is close kin to rev-vdW-DF2, so their agreement shows little. RPBE has no dispersion, so it binds large fragments too weakly, to the slab and to each other. A star marks what is adsorbed. Energies are electronic, with no zero-point energy unless they say so. PET-MAD ran with D3 dispersion. The slab is Ir48Si48, with its lowest 48 atoms held, in a cell of 1.57 nm² by 27.5 Å, with a dipole correction. Its k-mesh is 2×2 shifted for structures and 2×2 shifted for energies, which are extrapolated from a Gaussian smearing of 0.2 eV. Each energy had a search for lower electronic states. rev-vdW-DF2's also tested for a magnet, and the other methods have spin only where it found one. In a bond or a structure the slab's atoms are marked (s) and the layer's (l), and z is from the slab's highest atom under the layer alone. Atoms count as bonded within 1.22 times the sum of their covalent radii plus 0.1 Å, and hollows of different stacking aren't told apart. Wavenumbers are with the slab held still, so by the reduced mass the stretch of a bond to one of its atoms is too low, by up to about half where that atom is much the lighter. The layer is held still too, so the stretch of a heavy atom's bond to one of its light atoms can be several times too low. The layer serves as the surface. Its atoms stay near their places in the lowest arrangement found in which all touch the slab, and none of the slab's moves by over about 1.8 Å. Each energy is taken against that layer alone. Whatever the equation names is added to the whole layer. Whether such a layer would form, or last at a process's temperature, isn't tested here. Each reactant and product is at its lowest found, in a cell of its own with the whole layer.", "the_layer_alone_in_rev-vdW-DF2": {"copies_by_their_bonds": {"Si to 2 Ir and 1 Si": 7, "Si to 1 Si": 7, "Si to 1 Ir and 1 Si": 6, "Si to 1 Ir and 2 Si": 3, "Si to 2 Ir": 1}, "contacts_of_bonding_length_between_copies": {"Si–Si": 36}}, "search": "The learned potential PET-MAD began 18 scans and 40 guesses with the bonds half made, and refined the lowest. DFT tried 1 of its lowest paths, and a lower one may exist. Moves between sites are taken to be faster than the step.", "known_errors": ["Against 15 barriers of small molecules on Ru, Rh, Ir and NiAl, derived from measurements (three are those of functionals that match molecular beams, one of them RPBE), the mean absolute error was 0.41 eV (46% of the mean size) in rev-vdW-DF2, 0.50 (55%) in r²SCAN+rVV10, 0.35 (39%) in optB88-vdW and 0.16 (18%) in RPBE. On average rev-vdW-DF2 put the 7 from the gas 0.56 eV (77%) too low, the 5 splittings on the surface 0.29 eV (31%) too low and the 3 recombinations 0.28 eV (22%) too high. In rev-vdW-DF2, 29 differences between them of over 0.2 eV (0.87 on average) were 58% off, and 86% had the right sign. So rev-vdW-DF2 missed our pass mark (0.2 eV and 25%, with differences under 50% off and 85% right in sign). RPBE met it. Trends between faces are barely tested. No measured case had a halogen, a precursor or a large ligand, or was on Mo or a silicide.", "In all 26 whole reactions that were checked against tabulated enthalpies (of metal halides, carbonyls and RuO₄), all four methods put the way from the gaseous precursor to the film too far uphill, by a mean 1.6 to 1.9 eV a molecule (47% to 57% of the mean size). Their spread doesn't show this error, and how it's shared among the steps is unknown.", "That check is of clean faces. Among spectators only two values were checked, water's binding among O on Ru and CO's barrier to burning among O on Rh (with 0.44 of a layer, against the measured 0.5), and the mean absolute error was 0.18 eV (20% of the mean size) in rev-vdW-DF2, 0.33 (37%) in r²SCAN+rVV10, 0.18 (21%) in optB88-vdW and 0.27 (30%) in RPBE. These are too few for a pass.", "A lower arrangement may exist. A fragment that is no step's reactant has seldom had such a start.", "Of 161 random states and tops on covered faces, a search twice as long from another seed found one lower by over 0.1 eV for 29 (18%), by 1.12 eV at most, and only a higher one for 25. It found one for 1 of the 2 that had none.", "In 14 random cases with no spin in the narrower cells, VASP's r²SCAN+rVV10 gave the saddles' heights over their two ends within 0.008 eV of this program's on average (1.0% of their mean size), and 0.04 eV at worst."], "outcome": "The top is a saddle that was converged on DFT's forces, with a negative curvature along its mode. DFT relaxations from its two sides gave the structures before and after it. Those could stop at 0.05 eV/Å, so either may be a shelf and no true minimum.", "top_above_the_reactants_eV": {"covered": {"rev-vdW-DF2": 0.93, "r²SCAN+rVV10": 1.03, "optB88-vdW": 1.03, "RPBE": 0.99, "range": "0.10 eV, 10% of their mean size (0.10 eV without RPBE)"}, "clean": {"rev-vdW-DF2": 1.22, "r²SCAN+rVV10": 1.43, "optB88-vdW": 1.14, "RPBE": 1.2}}, "top_above_the_products_eV": {"covered": {"rev-vdW-DF2": 0.72, "r²SCAN+rVV10": 0.85, "optB88-vdW": 0.89, "RPBE": 0.26, "range": "0.63 eV, 93% of their mean size (0.17 eV without RPBE)"}, "clean": {"rev-vdW-DF2": 0.71, "r²SCAN+rVV10": 0.79, "optB88-vdW": 0.65, "RPBE": 0.65}}, "reaction_energy_eV": {"covered": {"rev-vdW-DF2": 0.21, "r²SCAN+rVV10": 0.18, "optB88-vdW": 0.14, "RPBE": 0.73, "range": "0.59 eV, 187% of their mean size (0.07 eV without RPBE)", "signs": "agree"}, "clean": {"rev-vdW-DF2": 0.51, "r²SCAN+rVV10": 0.63, "optB88-vdW": 0.49, "RPBE": 0.55}}, "rise_of_the_top_from_the_clean_face_eV": {"rev-vdW-DF2": -0.7, "r²SCAN+rVV10": -0.92, "optB88-vdW": -0.66, "RPBE": -0.55, "range": "0.37 eV, 52% of their mean size (0.26 eV without RPBE)", "signs": "agree"}, "rates": {"about": "By transition-state theory, at kT/h over the highest in free energy of the top and the two sides, with no tunnelling, diffusion or count of equivalent paths. Where two fragments meet, a constant is per site, and is to be multiplied by both coverages. The adsorbate's atoms vibrate harmonically on a rigid slab, with imaginary modes and those under 50 cm⁻¹ raised to that, which understates the entropy of what is loosely bound. They leave out the layer's own vibrations and the entropy of its arrangements.", "°C": [200, 300, 400], "forward": {"rev-vdW-DF2_zero_point_change_to_the_top_eV": -0.03, "rev-vdW-DF2_prefactor_over_the_top_at_300_°C_per_s": "1.9e+12", "log10_rate_constant_per_s": {"rev-vdW-DF2": [2.6, 4.3, 5.5], "r²SCAN+rVV10": [1.5, 3.4, 4.7], "optB88-vdW": [1.6, 3.5, 4.8], "RPBE": [2.0, 3.8, 5.1], "range": [1.1, 0.9, 0.8], "range_without_RPBE": [1.1, 0.9, 0.8]}}, "backward": {"rev-vdW-DF2_zero_point_change_to_the_top_eV": -0.02, "rev-vdW-DF2_prefactor_over_the_top_at_300_°C_per_s": "3.1e+13", "log10_rate_constant_per_s": {"rev-vdW-DF2": [6.0, 7.4, 8.3], "r²SCAN+rVV10": [4.6, 6.2, 7.3], "optB88-vdW": [4.2, 5.9, 7.1], "RPBE": [10.9, 11.4, 11.8], "range": [6.7, 5.5, 4.7], "range_without_RPBE": [1.8, 1.5, 1.2]}}}, "in_rev-vdW-DF2": {"apart": {"Ir(CO)2*": "Ir to 4 Si", "Ir(CO)*": "Ir to 4 Si", "CO*": "C to 3 Si; O to 1 Si"}, "along_the_path": {"before": {"eV_against_the_top_on_the_structures_mesh": -0.01, "parting_Ir1–C4_Å": 2.2, "bonded": "Ir to 5 Si; C to 1 Si"}, "top": {"eV_against_the_top_on_the_structures_mesh": 0.0, "parting_Ir1–C4_Å": 2.37, "bonded": "Ir to 5 Si; C to 1 Si"}, "after": {"eV_against_the_top_on_the_structures_mesh": -0.34, "parting_Ir1–C4_Å": 3.73, "bonded": "Ir to 5 Si; C to 1 Si"}}, "at_the_top": {"bonds_to_the_slab_Å": {"Ir1–Si(l)": [2.35, 2.37, 2.41, 2.52], "Ir1–Si(s)": [2.51], "C4–Si(l)": [1.84]}, "own_bonds_Å": {"Ir1–C2": 1.93, "C2–O3": 1.15, "Ir1–C4": 2.37, "C4–O5": 1.18}, "bader_charge_e": -2.11, "bader_charges_e": {"Ir1": -1.23, "C2": 0.93, "O3": -1.1, "C4": 0.35, "O5": -1.05}, "work_function_eV": {"the_layer_alone": 4.74, "with_it": 5.08}, "wavenumbers_cm-1": "45i 42 53 89 130 136 156 313 370 429 438 448 482 1828 1986", "structure_Å": "Ir1 0.00 0.00 2.39; C2 -0.52 1.00 3.95; O3 -0.84 1.63 4.86; C4 0.55 -1.54 4.10; O5 0.80 -1.37 5.24; Si(s) 0.24 -0.55 -0.05; Si(l) 2.24 0.33 1.72; Si(l) -2.08 -0.67 1.38; Si(l) -0.34 1.89 1.04; Si(l) 0.30 -2.49 2.55"}}, "doubts": ["Some of these results are doubtful; see the notes after them."], "notes_on_the_results": {"doubts": ["Ir(CO)2* moves distant atoms of the slab or the layer by up to 0.46 Å, so its energy may include a change of the face itself.", "In rev-vdW-DF2 1 of 4 starts of Ir(CO)2* didn't stay as they were. The lowest of those moved an atom of the surface by 1.9 Å, 0.56 eV above the given state.", "Ir(CO)* moves distant atoms of the slab or the layer by up to 0.57 Å, so its energy may include a change of the face itself.", "In rev-vdW-DF2 2 of 4 starts of Ir(CO)* didn't stay as they were. The lowest of those moved an atom of the surface by 1.8 Å, 0.67 eV below the given state, which may be short-lived.", "CO* moves an atom of the slab or the layer by 1.01 Å, so it doesn't simply lie on the face as that was cut.", "The top moves an atom of the slab or the layer by 0.97 Å, so it doesn't simply lie on the face as that was cut.", "The layer itself may not last. In rev-vdW-DF2 a structure of it in which a copy rose out of contact with the slab lay 0.23 eV lower, and was set aside."]}, "run_times": ["a search for a fragment's layers with the learned potential PET-MAD (132 atoms): 5,184 s on 16 vCPUs (AMD EPYC).", "anneals by molecular dynamics, and relaxations with a learned potential, and not DFT (120 atoms): 86 s on one shared H100.", "relaxations with a learned potential, and not DFT (120 atoms): 2 s on one shared H100.", "rev-vdW-DF2 relaxation of a slab in our DFT code, 5 runs (120 atoms): 141 to 278 s each on 16 vCPUs (AMD EPYC).", "rev-vdW-DF2 single point on a slab in our DFT code, with a search for lower electronic states, 4 runs (120 to 125 atoms): 59 to 545 s each on 16 vCPUs (AMD EPYC, Intel Xeon).", "a search for a fragment's poses with the learned potential PET-MAD (125 atoms): 1,327 s on 16 vCPUs (AMD EPYC).", "a search for a step's saddles with the learned potential PET-MAD (125 atoms): 1,109 s on 16 vCPUs (AMD EPYC).", "rev-vdW-DF2 search for a saddle and its ends in our DFT code, with the learned potential PET-MAD choosing the steps (125 atoms): 1,549 s on 16 vCPUs (Intel Xeon).", "r²SCAN+rVV10 single point on a slab in our DFT code, with a search for lower electronic states, 2 runs (120 to 125 atoms): 219 to 229 s each on 16 vCPUs (AMD EPYC).", "optB88-vdW single point on a slab in our DFT code, with a search for lower electronic states, 2 runs (120 to 125 atoms): 71 to 109 s each on 16 vCPUs (Intel Xeon).", "RPBE single point on a slab in our DFT code, with a search for lower electronic states, 2 runs (120 to 125 atoms): 52 to 157 s each on 16 vCPUs (Intel Xeon).", "rev-vdW-DF2 force constants of an adsorbate by finite differences in our DFT code (125 atoms): 888 s on 16 vCPUs (AMD EPYC)."]}